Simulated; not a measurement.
{"formula": "LaCdSnH", "space_group": "P4/nmm", "property": "optical response and colour of a metal", "method": {"name": "r²SCAN", "program": "dft", "known_error": "In our tests on 21 metals, its reflectance near 633 nm missed the measured one by 4 percentage points in the median, but by 19 to 28 in copper, TiN and AuAl₂, and in an earlier test by 38 in VN."}, "notes": ["The spectrum is that of independent particles, without local fields or spin–orbit coupling. The free electrons' damping isn't calculated, but taken as 0.1 eV. The transitions between bands are smeared by 0.1 eV, and their lifetimes, which would smooth peaks and dips, are left out.", "A reflectance is a flat surface's at normal incidence, and the colour is that of its mirror reflection in daylight. They and ε are means over polarisations. The film is free-standing and has that mean ε, and the sunlight is AM1.5G. The sphere is far smaller than the wavelength, and a value for a range is a mean over photon energy.", "r²SCAN misplaces the f levels of La, so the transitions from or to them are unreliable."], "caution": "Some of these results are doubtful; see the notes after them.", "structure": {"origin_choice": 2, "cell": {"a": 4.502, "c": 8.364}, "sites": [["La", "2c", 0.25, 0.25, 0.361], ["Cd", "2a", 0.75, 0.25, 0], ["Sn", "2c", 0.25, 0.25, 0.7745], ["H", "2b", 0.75, 0.25, 0.5]], "relaxed_in": "r²SCAN", "starting_structure": "a guess, made by putting other elements into another crystal's structure, and relaxing or resizing it with learned potentials"}, "values": {"unscreened_plasma_energy_of_free_electrons_eV": null, "polarisation_of_plasmon_and_onset": "none, as they are those of the mean ε", "lowest_plasmon_eV": null, "interband_onset_eV": null, "reflectance_percent": {"450 nm": 55, "550 nm": 56, "633 nm": 53, "650 nm": 52}, "permittivity_at_633_nm": {"ε1": 13, "ε2": 24}, "interband_ε2": {"0.5 eV": 16, "0.75 eV": 31, "1 eV": 26, "1.25 eV": 23, "1.5 eV": 25, "2 eV": 25, "3 eV": 19, "5 eV": 6.1}, "colour_CIELAB": {"L*": 79, "a*": -2, "b*": -1, "C*": 2}, "sunlight_absorbed_by_an_opaque_piece_percent": 46, "daylight_through_a_10_nm_film_percent": 16, "width_of_hyperbolic_range_eV": 0.0, "absorption_of_a_small_sphere_in_water_um2_per_um3": {"400 to 700 nm": 11, "700 to 1350 nm": 3.6}, "mean_interband_ε2_from_800_to_2500_nm": 25}, "ground_state": {"method": "r²SCAN", "program": "dft", "energy_above_hull_meV_per_atom": 0, "magnetic_order": "none"}, "notes_on_the_results": {"notes": ["In this method it is a semimetal, whose few free carriers depend on how the Fermi level is smeared. Their plasma energy comes out about 1.4 eV (1.5 across c and 1.1 along c), which is too rough to count as a value, and the plasmon gets none either.", "Up to 8 eV, the mean ε₂ of the transitions between bands has local peaks of 32 at 0.8 eV, 28 at 2.2 eV and 3.0 at 7.8 eV. It is already over 1 at 0.3 eV, the lowest energy that is looked at, so no onset is given.", "The absorption of a small sphere of it in water has no strong, clear peak between 0.5 and 5 eV, but rises to 88 μm² per μm³ by 5 eV. The sphere's plasmon needs ε₁ near −3.5 and a small ε₂.", "From 2.45 eV to 2.92 eV, ε₁ is negative for one polarisation and positive for another. But to count as hyperbolic it has to be larger in size than ε₂ in both, and no such range is 0.05 eV wide. Within that stretch it comes nearest at 2.68 eV, where ε is −5.7 + 20i across c and 5.4 + 19i along c."]}, "run_times": {"this_property": ["r²SCAN single point with independent-particle optics (8 atoms, 384 k-points, 192-point k-mesh for the optics, 120 bands, k·p interpolation between the k-points): 57 s on 4 vCPUs (Intel Xeon)."]}}